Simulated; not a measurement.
{"formula": "Ca3Ir", "space_group": "Cmcm", "property": "orbital make-up of the electronic states", "method": {"name": "r²SCAN+rVV10, with Löwdin's projections of the states", "program": "our DFT code", "known_error": "In our tests on 61 crystals, our DFT code and VASP agreed within 0.05 eV on a centre and 1 point on a share nine times in ten, but another choice of orbitals often changes a share by 10 to 60% of itself, and typically moves a centre by 0.1 eV, or by 0.3 for an early metal's d and 0.7 for a metal's p."}, "notes": ["Our DFT code projects the states on free atoms' orbitals, made orthogonal by Löwdin's method, and our own script averages over energy, so counts and shares are approximate.", "A shell's centre is the mean energy of the middle 80% of its filled states, over all its element's atoms, and its marks are the means around their 10% and 90% points. Its count includes its share of the bonds, so a formally empty shell has one too.", "Energies are from the Fermi level, and states are counted down to −12 eV. A shell may have gaps between its marks, so its centre is a mean and needn't be a level. Weight in a distant band can pull a mark far out, and the centre too.", "Densities of states are of both spins, and are converged to about 5%, except beside narrow peaks and in dips. Those at the Fermi level are averaged over about 0.1 eV, so beside a steep edge they take in its tail.", "The rest of the states lies in shells that aren't named, such as most elements' outer s, or in no orbital, as between the atoms. Most metals' empty p shells aren't projected on, so their neighbours' counts and shares take in part of that weight.", "The empty d shell of Ca is projected on for the shares, and not for the counts.", "The d shell of Ca is wide enough to take in part of the neighbours' states, so its weight at the Fermi level can be too high.", "These states are calculated without spin–orbit coupling, which would split Ir 5d."], "caution": "The crystal's structure or ground state is in some doubt; see the notes after the results.", "structure": {"cell": {"a": 4.126, "b": 12.138, "c": 9.196}, "sites": [["Ca", "4c", 0, 0.0793, 0.25], ["Ca", "8f", 0, 0.3474, 0.0673], ["Ir", "4c", 0, 0.7455, 0.25]], "relaxed_in": "r²SCAN+rVV10", "starting_structure": "a calculated one from the Alexandria database"}, "values": {"filled_shells": {"Ir 5d": {"electrons_per_atom": 8.9, "centre_eV": -1.9, "lower_mark_eV": -2.3, "upper_mark_eV": -1.4}}, "states_at_the_fermi_level_per_eV_per_atom": 0.55, "mean_states_per_eV_per_atom_in_ranges_from_the_fermi_level": {"−1.5 to 0 eV": 0.52, "−0.3 to 0 eV": 0.52, "0 to 0.3 eV": 0.55, "0 to 1.5 eV": 0.77}, "shares_at_the_fermi_level_percent": {"Ca 3d": 53, "Ir 5d": 11, "the rest": 36}, "states_at_the_fermi_level_per_eV_per_atom_of_its_element": {"Ca 3d": 0.39, "Ir 5d": 0.25}}, "ground_state": {"method": "r²SCAN+rVV10", "program": "our DFT code", "energy_above_hull_meV_per_atom": 19, "magnetic_order": "none"}, "notes_on_the_results": {"notes": ["Within 1.5 eV of the Fermi level the density of states, per eV and atom and averaged over about 0.1 eV, is highest (1.17) at +1.30 eV. Within 1.5 eV of the Fermi level it is lowest (0.26) at −0.45 eV.", "The remaining notes are on the crystal's structure and ground state.", "The crystal lies 19 meV per atom above another structure of this formula, one from Alexandria in space group Pnma."]}, "run_times": {"this_property": ["Our DFT code, r²SCAN+rVV10 single point with density of states, 2 runs (8 atoms, 324 k-points, 2,023-point k-mesh for the density of states): 26 to 29 s each on 16 vCPUs (AMD EPYC).", "Of these, the runs added for the analysis of the shells (methods run: r²SCAN+rVV10) used 7.7 vCPU-minutes.", "Of these, the runs added for the analysis of the Fermi level (methods run: r²SCAN+rVV10) used 6.9 vCPU-minutes.", "A calculation may also rest on runs that weren't added for it."]}}